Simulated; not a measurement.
{"formula": "Sc2Mn3RhSi4", "space_group": "P-4m2", "property": "magnetocrystalline anisotropy and orbital moments", "method": {"name": "r²SCAN with spin–orbit coupling, in the projected form, by second variation, summed by tetrahedra", "program": "dft", "known_error": "On 20 ferromagnetic metals in our tests, given their measured structures and orders, it had the measured easy direction for 16 and the anisotropy constant within a factor of two for 10, but another order can reverse its sign. r²SCAN has no unique form for spins that can tilt. On 60 random magnets with small cells, in the DFT code but with smearing, older PAW data and coarser k-meshes, the spin–orbit part in its multicollinear form, which we trust less, differed from the projected form's by a median of 21%, and had the other sign for 6. In the projected form, second variation came within 10% of self-consistent runs for 56 of the 58 of those that had both."}, "notes": ["The anisotropy is for 0 K, and includes the dipolar energy. We haven't tested the orbital moments against measurements.", "The remaining notes are on the crystal's structure and ground state.", "r²SCAN can give a metal moments that are too large, or that the real one lacks, and can choose the wrong order."], "values": {"anisotropy_constant_MJ_per_m3": 0.77, "anisotropy_energy_meV_per_magnetic_atom": 0.24, "easy_axis": "c", "direction_is_clear_of_the_k_point_error": true, "spin_magnetisation_T": 0.11, "orbital_moments_μB": {"spins along c": {"Sc": -0.002, "Mn1": 0.021, "Mn2": 0.022, "Mn3": 0.023, "Rh": -0.009}, "spins along a": {"Sc": -0.002, "Mn1": 0.019, "Mn2": 0.022, "Mn3": 0.033, "Rh": 0.012}}}, "structure": {"cell": {"a": 3.804, "c": 10.345}, "sites": [["Sc", "2g", 0, 0.5, 0.2462], ["Mn", "1a", 0, 0, 0], ["Mn", "1b", 0.5, 0.5, 0], ["Mn", "1c", 0.5, 0.5, 0.5], ["Rh", "1d", 0, 0, 0.5], ["Si", "2g", 0, 0.5, 0.6392], ["Si", "2g", 0, 0.5, 0.8649]], "relaxed_in": "r²SCAN", "starting_structure": "a calculated one, made by putting other elements into a structure from the Materials Project or the Crystallography Open Database and relaxing it with the learned potential PET-OMat"}, "ground_state": {"method": "r²SCAN", "program": "dft", "energy_above_hull_meV_per_atom": 25, "magnetic_order": "ferrimagnetic"}, "notes_on_the_results": {"notes": ["In the calculated order, spins are parallel out to 3.80 Å, and opposed in all of the Mn2–Mn3 pairs at 5.17 Å and in none of the Mn1–Mn1 pairs at 5.38 Å. An element's sites are numbered as they come in the structure. The real crystal's pattern can be another.", "Spin–orbit coupling is added to the collinear state by second variation. In r²SCAN the spin moments within atomic spheres are Sc −0.06, Mn1 2.35, Mn2 2.28, Mn3 −2.95, Rh −0.09, Si1 0.06, Si2 −0.08 μB.", "The easy axis is c. Spins at right angles to it, along a, cost 0.239 meV per magnetic atom more, so K = 0.77 MJ/m³, to within about 0.02 from the k-points and how they are summed.", "In meV per magnetic atom, the energy along a less that along c is made of +0.335 from spin–orbit coupling in second variation with smearing, −0.008 from removing the smearing and −0.088 from the dipolar fields between the atoms (without a sample's shape). Half the change in each element's spin–orbit energy is Sc +0.011, Mn +0.305, Rh +0.017, Si −0.002. That splits what two elements cause together equally between them, and would add up to the first part if second order were exact.", "Orbital moments are means over a site's atoms, projected on orthogonalised (Löwdin) atomic orbitals, in second variation, and positive where parallel to the atom's spin.", "The anisotropy field 2|K|/M would be 17.6 T and the hardness 8.97, but no field, magnetic hardness or energy product is given as a value where μ₀M is under 0.2 T.", "The dipolar part is summed over the spin density of the run without spin–orbit coupling. It leaves out each atom's field on itself, taking an atom to be all the points that lie nearest to it. With touching spheres as the atoms, it would be −0.086 meV per magnetic atom, in place of −0.088.", "In its projected form, r²SCAN sees the spin density only along the direction that is being tested, so a tilt of the spins away from that direction has no exchange field.", "The finest k-mesh has 7,776 points. The directions' energies are summed on it by tetrahedra, which have no smearing but converge more slowly with the k-mesh. The density, the spin and orbital moments and the elements' shares have a Gaussian smearing of 0.1 eV. The PAW data and the cutoff, of 528 eV, are the defaults of the DFT code."]}, "run_times": {"this_property": ["r²SCAN single point (10 atoms, 288 k-points, spin-polarised): 22 s on 4 vCPUs (Intel Xeon).", "NumPy and SciPy, dipolar sum over the spin density: 4 s on 4 vCPUs (Intel Xeon).", "r²SCAN single point with force-theorem magnetic anisotropy, continued from the converged state, 2 runs (10 atoms, 288 k-points, spin-polarised): 2.9 min (2,304-point k-mesh for the non-self-consistent bands) and 6.6 min (7,776-point k-mesh for the non-self-consistent bands) on 4 vCPUs (Intel Xeon).", "Together these used 40 vCPU-minutes."]}}